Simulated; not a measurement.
{"material": "amorphous SiO₂/largely crystalline HfO₂ with an oxide layer of Y", "family": "dipole layers between amorphous silica and largely crystalline hafnia", "design": {"dopant": "Y", "codopant": null, "share": 50}, "added_cations_1e14_per_cm2": {"Y": 7.26}, "method": "Learned potentials made this structure. NEP89 quenched the two films, and PET-MAD relaxed them, and then, with every mass set to 25 u, melted the middle of the stack at 5000 K, held it at 3200 K for 4.5 ps, cooled it to 1400 K in 9 ps and then to 100 K, and relaxed it. r²SCAN at 500 eV (PAW, Γ point, dipole correction) then relaxed it for up to 12 steps, towards 0.12 eV/Å. Atoms tagged 0 stayed where the potentials put them, and those tagged 2 moved as one body. The undoped stacks' and crystalline oxides' values were calculated beforehand in the DFT code, with the same PAW files. A threshold shift is the vacuum step of a blank, which is the same stack with a layer of HfO₂, less this stack's.", "check_against_measurements": "This method missed its check: for six elements, differences between mean shifts were 0.32 V off, where 0.25 was allowed and predicting no change gives 0.44. That supports a large change's direction, and not its size. The other quantities are unchecked. Measured with Y alone, in other stacks: −0.14 V for 0.1 nm of its oxide, and −0.22 V for 0.7 nm (Zheng et al., IEEE Transactions on Electron Devices, 2022).", "limits": "There is no silicon channel, gate metal or fixed charge, and the layer was put at the interface by hand. The potentials have no explicit long-range electrostatics. PET-MAD's energies favour large dipoles more than r²SCAN's do, so it probably exaggerates differences between layers. The slab's free faces can set its gap. The melt's height is fixed by an assumed volume for each oxide, which the added thickness mostly repeats.", "note": "This is one small glass. Its step scatters from glass to glass by 0.6 to 1.2 V, depending on the layer, so only the mean of many is a prediction. A state's shares are as the DFT code divides it among the atoms, and another division would give other shares.", "zero_of_the_shifts": "The blank only adds HfO₂ to HfO₂, which should shift nothing, yet its vacuum step lies 0.26 ± 0.05 V from that of the stack with no layer, for an unknown cause. So the zero of these shifts is unsure by about that much, and those from the blank were mostly more negative than the measured ones.", "threshold_shift_of_all_cells_V": {"mean": -0.468, "standard_error": 0.07, "cells": 128, "mean_from_the_stack_with_no_layer": -0.203}, "r2SCAN": {"vacuum_step_hafnia_less_silica_eV": 0.133, "slab_gap_eV": 3.87, "highest_filled_state_shares": {"O": 0.95, "Si": 0.03, "Hf": 0.0, "Y": 0.02}, "lowest_empty_state_shares": {"O": 0.65, "Si": 0.35, "Hf": 0.0, "Y": 0.0}, "threshold_shift_V": -1.652, "largest_force_left_eV_per_angstrom": 0.084, "dopants": {"Y": {"effective_coordination_number": 5.5, "oxygen_bond_angstrom": 2.269, "share_of_its_oxygens_on_Si": 0.48, "share_of_its_oxygens_on_Hf": 0.58}}, "Si_O_Si_bridges": 40, "oxygens_on_one_Si": 15, "O_O_bonds": 0}, "structure_from_the_learned_potentials": {"cell_angstrom": [10.5, 10.5, 29.0], "elements": "O Si O Si O O O Si O O Si Si O O Si Si O Si O Si O O O O O O Si O O Si Si O Si O O O O O O O O O Si O Si Si Si Si O O O O O O O O Si Si O O O O Si Si O O Si O O O O Si O O Hf O Hf O O O O O O O Hf Hf O Hf O O O O O O O O O O O Hf O Hf O O O Hf Hf O Hf O Hf O O O O Hf O O O O O Hf Hf Hf O Hf O Hf O O O O O Hf Hf O Hf Hf Hf O Hf O Hf O O Y O O Y Y O O Y O O Y Y Y O O O O O Y", "tags": "10011010111001110001011000111001110010000001100101111000100010110011111012112111111111122212211122222221211122212221212122211111222121122221112211111111111111111111", "positions_angstrom": [[5.893, 1.435, 11.844], [8.084, 5.656, 6.482], [2.458, 1.23, 7.678], [0.102, 0.744, 14.738], [4.279, 6.257, 9.808], [4.621, 7.228, 5.387], [2.222, 3.074, 9.761], [8.967, 0.831, 7.066], [3.258, 9.604, 15.154], [5.695, 8.256, 10.334], [2.625, 3.408, 11.282], [7.81, 8.662, 6.684], [7.625, 8.585, 8.317], [8.363, 7.092, 10.36], [4.973, 6.95, 11.125], [6.133, 8.784, 8.955], [8.011, 5.58, 8.111], [2.859, 3.557, 5.649], [8.404, 7.239, 6.155], [8.756, 8.235, 11.465], [5.014, 1.647, 7.125], [9.671, 7.386, 12.566], [8.996, 0.826, 14.64], [6.356, 9.006, 6.052], [0.539, 3.223, 7.847], [4.599, 8.04, 7.851], [5.661, 2.73, 10.986], [9.145, 4.584, 10.36], [3.972, 7.547, 12.252], [5.016, 5.669, 5.801], [3.93, 6.607, 8.277], [8.532, 4.893, 12.931], [1.243, 7.369, 9.234], [6.143, 6.344, 11.986], [9.648, 1.973, 6.118], [4.716, 5.544, 7.379], [9.479, 9.435, 10.616], [10.43, 6.488, 8.835], [6.643, 5.344, 5.717], [5.637, 10.237, 8.64], [2.336, 6.854, 8.035], [2.965, 3.714, 7.261], [6.07, 1.26, 8.272], [8.647, 2.511, 12.344], [3.938, 0.046, 14.054], [10.417, 3.417, 6.328], [4.815, 8.59, 6.321], [1.699, 0.599, 12.141], [9.85, 0.458, 8.361], [7.623, 8.958, 12.362], [0.618, 0.198, 13.267], [1.092, 0.41, 10.634], [1.627, 7.173, 10.757], [3.967, 4.629, 5.054], [7.546, 1.38, 7.625], [0.984, 8.976, 8.926], [9.103, 6.263, 13.64], [3.644, 0.997, 6.536], [3.87, 9.921, 6.106], [9.304, 4.615, 6.097], [2.05, 2.196, 12.251], [1.226, 3.705, 5.346], [9.004, 5.921, 9.416], [8.301, 3.92, 11.613], [8.76, 9.914, 6.279], [3.258, 1.998, 5.29], [0.075, 10.11, 9.609], [5.46, 10.009, 13.845], [5.768, 2.301, 9.416], [6.774, 3.885, 11.125], [3.1, 10.428, 12.619], [2.073, 2.758, 8.213], [7.845, 6.751, 14.553], [3.253, 9.122, 22.124], [4.984, 9.11, 18.206], [10.034, 2.203, 18.022], [1.5, 8.008, 22.409], [10.425, 4.751, 18.323], [8.302, 0.126, 19.313], [4.943, 7.947, 20.211], [8.385, 7.73, 20.287], [8.446, 2.684, 20.192], [6.577, 2.485, 18.027], [5.274, 4.99, 16.945], [3.318, 6.636, 19.751], [3.697, 6.046, 16.028], [5.199, 2.691, 20.3], [10.251, 0.095, 23.512], [8.5, 4.192, 23.938], [4.999, 4.192, 23.946], [2.012, 4.611, 12.137], [8.502, 1.386, 23.887], [1.503, 9.446, 23.936], [2.941, 4.788, 18.981], [3.915, 1.606, 14.695], [2.092, 4.551, 16.289], [10.25, 9.122, 22.123], [8.499, 9.444, 23.938], [5.0, 6.635, 23.889], [3.252, 5.342, 23.514], [10.248, 1.345, 21.928], [3.253, 0.091, 23.515], [1.498, 6.636, 23.881], [0.624, 10.295, 15.932], [1.497, 1.388, 23.885], [8.721, 3.794, 18.255], [9.985, 1.257, 19.767], [2.06, 7.258, 15.505], [6.751, 0.093, 23.515], [3.253, 3.872, 22.124], [8.499, 2.756, 22.412], [7.268, 5.18, 18.694], [6.747, 3.873, 22.125], [3.252, 1.345, 21.932], [5.001, 9.443, 23.942], [1.985, 8.991, 16.604], [6.745, 6.596, 21.933], [3.606, 7.476, 17.83], [6.748, 9.124, 22.122], [0.466, 10.043, 19.472], [10.25, 6.594, 21.928], [8.499, 8.008, 22.412], [6.749, 5.341, 23.516], [7.072, 6.243, 16.57], [1.535, 1.836, 19.992], [5.416, 1.767, 16.319], [10.439, 5.766, 14.39], [6.628, 1.289, 19.775], [1.503, 4.194, 23.938], [3.252, 6.595, 21.931], [5.004, 1.386, 23.891], [5.177, 10.465, 19.651], [8.502, 6.633, 23.882], [4.967, 3.941, 18.703], [2.359, 10.278, 20.021], [10.252, 3.87, 22.123], [5.001, 8.005, 22.413], [1.502, 2.756, 22.411], [10.252, 5.342, 23.511], [6.508, 7.748, 18.071], [6.684, 6.721, 19.848], [2.98, 9.999, 18.192], [5.0, 2.755, 22.415], [6.749, 1.347, 21.931], [8.351, 4.442, 16.347], [7.282, 0.612, 13.161], [8.788, 7.111, 17.075], [4.233, 3.429, 11.32], [2.456, 3.428, 14.348], [8.777, 3.094, 14.606], [0.533, 2.339, 14.904], [5.042, 5.491, 20.025], [9.296, 8.653, 18.582], [5.636, 10.426, 16.875], [5.433, 7.124, 15.593], [0.24, 6.132, 16.586], [1.691, 3.257, 18.07], [5.979, 7.793, 13.604], [6.761, 2.205, 14.917], [3.511, 5.358, 14.201], [0.676, 7.954, 17.686], [2.018, 8.182, 20.29], [3.902, 2.609, 17.501], [2.045, 6.664, 12.86]]}, "structure_after_r2SCAN": {"cell_angstrom": [10.5, 10.5, 29.0], "elements": "O Si O Si O O O Si O O Si Si O O Si Si O Si O Si O O O O O O Si O O Si Si O Si O O O O O O O O O Si O Si Si Si Si O O O O O O O O Si Si O O O O Si Si O O Si O O O O Si O O Hf O Hf O O O O O O O Hf Hf O Hf O O O O O O O O O O O Hf O Hf O O O Hf Hf O Hf O Hf O O O O Hf O O O O O Hf Hf Hf O Hf O Hf O O O O O Hf Hf O Hf Hf Hf O Hf O Hf O O Y O O Y Y O O Y O O Y Y Y O O O O O Y", "tags": "10011010111001110001011000111001110010000001100101111000100010110011111012112111111111122212211122222221211122212221212122211111222121122221112211111111111111111111", "positions_angstrom": [[6.002, 1.421, 11.758], [8.084, 5.656, 6.482], [2.458, 1.23, 7.678], [0.272, 0.667, 14.645], [4.293, 6.228, 9.791], [4.621, 7.228, 5.387], [2.271, 3.095, 9.738], [8.967, 0.831, 7.066], [3.375, 9.66, 14.934], [5.707, 8.24, 10.317], [2.689, 3.412, 11.248], [7.81, 8.662, 6.684], [7.625, 8.585, 8.317], [8.37, 7.086, 10.316], [4.998, 6.921, 11.095], [6.131, 8.785, 8.948], [8.011, 5.58, 8.111], [2.859, 3.557, 5.649], [8.404, 7.239, 6.155], [8.823, 8.23, 11.391], [5.014, 1.647, 7.125], [9.778, 7.38, 12.429], [9.172, 0.782, 14.511], [6.356, 9.006, 6.052], [0.539, 3.223, 7.847], [4.599, 8.04, 7.851], [5.724, 2.736, 10.954], [9.213, 4.552, 10.264], [4.033, 7.567, 12.212], [5.016, 5.669, 5.801], [3.93, 6.607, 8.277], [8.676, 4.847, 12.817], [1.247, 7.372, 9.228], [6.178, 6.288, 11.912], [9.648, 1.973, 6.118], [4.716, 5.544, 7.379], [9.504, 9.462, 10.571], [10.43, 6.488, 8.835], [6.643, 5.344, 5.717], [5.637, 10.237, 8.64], [2.336, 6.854, 8.035], [2.965, 3.714, 7.261], [6.07, 1.26, 8.272], [8.802, 2.46, 12.184], [4.105, 0.075, 13.84], [10.417, 3.417, 6.328], [4.815, 8.59, 6.321], [1.82, 0.588, 12.037], [9.85, 0.458, 8.361], [7.703, 8.944, 12.287], [0.807, 0.095, 13.187], [1.147, 0.439, 10.556], [1.672, 7.18, 10.731], [3.967, 4.629, 5.054], [7.546, 1.38, 7.625], [0.984, 8.976, 8.926], [9.247, 6.234, 13.482], [3.644, 0.997, 6.536], [3.87, 9.921, 6.106], [9.304, 4.615, 6.097], [2.104, 2.19, 12.185], [1.226, 3.705, 5.346], [9.017, 5.914, 9.391], [8.398, 3.876, 11.516], [8.76, 9.914, 6.279], [3.258, 1.998, 5.29], [0.104, 10.131, 9.585], [5.612, 10.014, 13.676], [5.767, 2.338, 9.375], [6.856, 3.871, 11.086], [3.275, 10.472, 12.399], [2.073, 2.758, 8.213], [7.988, 6.746, 14.363], [3.481, 9.172, 21.808], [5.22, 9.157, 17.912], [10.248, 2.238, 17.725], [1.728, 8.058, 22.093], [10.643, 4.772, 18.135], [8.536, 0.171, 19.021], [5.163, 8.0, 19.9], [8.609, 7.803, 19.97], [8.67, 2.722, 19.896], [6.795, 2.524, 17.748], [5.526, 4.945, 16.647], [3.538, 6.695, 19.46], [3.908, 6.017, 15.842], [5.427, 2.726, 19.997], [10.479, 0.145, 23.196], [8.728, 4.242, 23.622], [5.227, 4.242, 23.63], [2.076, 4.606, 12.095], [8.73, 1.436, 23.571], [1.731, 9.496, 23.62], [3.172, 4.86, 18.647], [4.119, 1.63, 14.464], [2.245, 4.565, 16.058], [10.478, 9.172, 21.807], [8.728, 9.494, 23.622], [5.228, 6.685, 23.572], [3.48, 5.392, 23.198], [10.476, 1.395, 21.612], [3.481, 0.141, 23.199], [1.726, 6.686, 23.565], [0.73, 10.188, 15.841], [1.725, 1.438, 23.569], [8.946, 3.826, 18.031], [10.215, 1.28, 19.465], [2.267, 7.242, 15.25], [6.979, 0.143, 23.198], [3.481, 3.922, 21.807], [8.727, 2.806, 22.096], [7.513, 5.242, 18.418], [6.975, 3.923, 21.809], [3.48, 1.395, 21.616], [5.229, 9.493, 23.626], [2.21, 8.942, 16.412], [6.973, 6.646, 21.616], [3.815, 7.534, 17.536], [6.976, 9.174, 21.806], [0.717, 10.095, 19.138], [10.478, 6.644, 21.612], [8.727, 8.057, 22.096], [6.977, 5.391, 23.2], [7.295, 6.26, 16.339], [1.761, 1.889, 19.705], [5.63, 1.814, 16.078], [10.612, 5.766, 14.19], [6.869, 1.322, 19.48], [1.732, 4.244, 23.622], [3.48, 6.645, 21.615], [5.232, 1.436, 23.574], [5.433, 10.5, 19.354], [8.73, 6.683, 23.566], [5.169, 3.977, 18.434], [2.597, 10.327, 19.743], [10.48, 3.92, 21.807], [5.229, 8.055, 22.097], [1.73, 2.806, 22.095], [10.48, 5.392, 23.195], [6.736, 7.796, 17.779], [6.917, 6.788, 19.551], [3.228, 10.034, 17.924], [5.228, 2.805, 22.099], [6.977, 1.397, 21.614], [8.612, 4.462, 16.112], [7.448, 0.611, 13.034], [9.019, 7.143, 16.801], [4.295, 3.423, 11.316], [2.649, 3.405, 14.219], [9.012, 3.053, 14.453], [0.745, 2.248, 14.795], [5.263, 5.552, 19.703], [9.559, 8.7, 18.268], [5.877, 10.469, 16.586], [5.596, 7.153, 15.436], [0.437, 6.103, 16.381], [1.896, 3.276, 17.831], [6.089, 7.816, 13.477], [6.979, 2.236, 14.687], [3.742, 5.312, 14.034], [0.941, 7.871, 17.501], [2.248, 8.248, 19.988], [4.087, 2.644, 17.222], [2.134, 6.658, 12.852]]}, "run_times": ["melt and quench of 2 cells with the learned potential PET-MAD, 64 runs (164 atoms): 2,638 to 8,267 s each on 4 vCPUs (AMD EPYC, Intel Xeon).", "r²SCAN relaxation, 128 runs (164 atoms): 107 to 719 s each on 16 vCPUs (AMD EPYC, Intel Xeon).", "HSE06 single point, 4 runs (164 atoms): 399 to 619 s each on 16 vCPUs (AMD EPYC, Intel Xeon)."]}